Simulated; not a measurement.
{"formula": "Ba4BiIr3O12", "space_group": "C2/m", "property": "a calculation that gave no result", "of": {"calculation": "the analysis of the Fermi level", "settings": {"has_empty_d": true}}, "method": {"name": "the analysis of the Fermi level, for the crystal as relaxed in r²SCAN", "program": "dft"}, "notes": ["The remaining notes are on the crystal's structure and ground state.", "The ground state's band edges weren't searched for again with spin–orbit coupling, so its gap with that may be too wide. The ground state's two gaps alone don't show whether spin–orbit coupling has inverted the bands.", "Without a U, r²SCAN can turn an insulating oxide or halide with moments into a metal.", "The magnetic orders were compared without spin–orbit coupling, which is strong on Ir, and can change which is lowest.", "r²SCAN can give a metal moments that are too large, or that the real one lacks, and can choose the wrong order."], "caution": "The crystal's structure or ground state is in some doubt; see the notes after the results.", "structure": {"cell": {"a": 10.283, "b": 5.903, "c": 29.777, "beta": 93.54}, "sites": [["Ba", "4i", -0.0078, 0, 0.2837], ["Ba", "4i", 0.0008, 0, 0.1297], ["Ba", "4i", 0.3238, 0, 0.9514], ["Ba", "4i", 0.3315, 0, 0.7964], ["Ba", "4i", 0.3323, 0, 0.5369], ["Ba", "4i", 0.343, 0, 0.3825], ["Bi", "2a", 0, 0, 0], ["Bi", "4i", 0.3289, 0, 0.667], ["Ir", "2c", 0, 0, 0.5], ["Ir", "4i", 0.0147, 0, 0.4153], ["Ir", "4i", 0.3185, 0, 0.2516], ["Ir", "4i", 0.3344, 0, 0.1667], ["Ir", "4i", 0.3482, 0, 0.0819], ["O", "4i", 0.1264, 0, 0.6338], ["O", "4i", 0.1628, 0, 0.4649], ["O", "4i", 0.1739, 0, 0.2024], ["O", "4i", 0.2072, 0, 0.0336], ["O", "4i", 0.4548, 0, 0.2988], ["O", "4i", 0.4961, 0, 0.1317], ["O", "8j", 0.058, 0.265, 0.9492], ["O", "8j", 0.0763, 0.2273, 0.5455], ["O", "8j", 0.0951, 0.2652, 0.7883], ["O", "8j", 0.1071, 0.235, 0.3845], ["O", "8j", 0.2243, 0.2409, 0.2825], ["O", "8j", 0.2402, 0.2703, 0.8789]], "relaxed_in": "r²SCAN", "starting_structure": "a measured one from the Crystallography Open Database"}, "ground_state": {"method": "r²SCAN", "program": "dft", "energy_above_hull_meV_per_atom": 1, "magnetic_order": "antiferromagnetic", "kind_of_order_is_decided_in_this_method": false}, "notes_on_the_results": {"notes": ["The DFT code has no result, since this run didn't finish.", "The remaining notes are on the crystal's structure and ground state.", "The magnetic order is undecided, since the lowest states are too close to rank with confidence."]}, "run_times": {"this_calculation": ["r²SCAN single point with density of states, out of memory (120 atoms, 7×7×7 k-mesh, 13×13×13 k-mesh for the density of states, spin-polarised): 63 s on 16 vCPUs (AMD EPYC)."]}}